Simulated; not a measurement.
{"formula": "C4H6Cl2N2OV", "space_group": "P-1", "property": "orbital make-up of the electronic states", "method": {"name": "r²SCAN+rVV10, with Löwdin's projections of the states", "program": "our DFT code", "known_error": "In our tests on 61 crystals, our DFT code and VASP agreed within 0.05 eV on a centre and 1 point on a share nine times in ten, but another choice of orbitals often changes a share by 10 to 60% of itself, and typically moves a centre by 0.1 eV, or by 0.3 for an early metal's d and 0.7 for a metal's p."}, "notes": ["Our DFT code projects the states on free atoms' orbitals, made orthogonal by Löwdin's method, and our own script averages over energy, so counts and shares are approximate.", "A shell's centre is the mean energy of the middle 80% of its filled states, over all its element's atoms, and its marks are the means around their 10% and 90% points. Its count includes its share of the bonds, so a formally empty shell has one too.", "What a shell has below the lowest energy that is counted, as in the 2s bands of N, O and F, is left out, so its count can be short.", "Energies are from the valence-band top, and states are counted down to −12 eV. A shell may have gaps between its marks, so its centre is a mean and needn't be a level. Weight in a distant band can pull a mark far out, and the centre too.", "The shares of the highest filled and the lowest empty state are means over any states that are degenerate with them. Those within 0.3 eV can differ, since a flatter band nearby can outweigh that state.", "The rest of the states lies in shells that aren't named, such as most elements' outer s, or in no orbital, as between the atoms. Most metals' empty p shells aren't projected on, so their neighbours' counts and shares take in part of that weight.", "The remaining notes are on the crystal's structure and ground state.", "Without a U, the gap in r²SCAN+rVV10 of a compound with moments on an open d shell can be several times too narrow.", "r²SCAN+rVV10 can choose the wrong magnetic order, or give one to a crystal that really has none."], "caution": "The crystal's structure or ground state is in some doubt; see the notes after the results.", "structure": {"cell": {"a": 6.653, "b": 7.699, "c": 8.585, "alpha": 87.04, "beta": 70.37, "gamma": 77.51}, "sites": [["V", "2i", 0.1058, 0.0668, 0.1738], ["C", "2i", 0.2333, 0.1492, 0.5859], ["C", "2i", 0.3832, 0.2459, 0.4764], ["C", "2i", 0.3751, 0.3119, 0.9076], ["C", "2i", 0.5077, 0.4172, 0.7917], ["O", "2i", 0.2939, 0.9917, 0.2483], ["N", "2i", 0.1158, 0.0703, 0.6749], ["N", "2i", 0.2667, 0.2285, -0.0006], ["H", "2i", 0.3115, 0.3881, 0.4963], ["H", "2i", 0.4129, 0.2067, 0.3488], ["H", "2i", 0.4028, 0.5125, 0.7381], ["H", "2i", 0.4165, 0.5103, 0.1457], ["H", "2i", 0.3629, 0.6699, 0.3036], ["H", "2i", 0.5383, 0.2157, 0.5001], ["Cl", "2i", 0.0727, 0.679, 0.6564], ["Cl", "2i", 0.2069, 0.8367, 0.967]], "relaxed_in": "r²SCAN+rVV10", "starting_structure": "a measured one from the Crystallography Open Database"}, "values": {"filled_shells": {"V 3d": {"electrons_per_atom": 3.2, "centre_eV": -3.12, "lower_mark_eV": -5.7, "upper_mark_eV": -0.1}, "C 2p": {"electrons_per_atom": 2.7, "centre_eV": -6.12, "lower_mark_eV": -8.0, "upper_mark_eV": -3.5}, "O 2p": {"electrons_per_atom": 4.5, "centre_eV": -3.7, "lower_mark_eV": -4.6, "upper_mark_eV": -2.6}, "N 2p": {"electrons_per_atom": 3.6, "centre_eV": -5.09, "lower_mark_eV": -7.4, "upper_mark_eV": -3.4}, "H 1s": {"electrons_per_atom": 0.6, "centre_eV": -6.28, "lower_mark_eV": -8.2, "upper_mark_eV": -3.8}, "Cl 3p": {"electrons_per_atom": 5.6, "centre_eV": -2.38, "lower_mark_eV": -4.0, "upper_mark_eV": -1.7}}, "shares_within_0.3_eV_of_the_valence_band_top_percent": {"V 3d": 74, "Cl 3p": 20, "C 2p": 5, "H 1s": 1, "the rest": 1}, "shares_within_0.3_eV_of_the_conduction_band_bottom_percent": {"V 3d": 66, "O 2p": 19, "C 2p": 6, "Cl 3p": 4, "N 2p": 1, "H 1s": 1, "the rest": 2}, "shares_of_the_highest_filled_state_percent": {"V 3d": 73, "Cl 3p": 22, "C 2p": 4, "the rest": 1}, "shares_of_the_lowest_empty_state_percent": {"V 3d": 61, "O 2p": 26, "C 2p": 6, "N 2p": 2, "H 1s": 1, "Cl 3p": 1, "the rest": 2}, "other_spins_edge_below_the_valence_band_top_eV": 1.56, "other_spins_edge_above_the_conduction_band_bottom_eV": 0.1, "top_and_bottom_have_opposite_spins": false}, "ground_state": {"method": "r²SCAN+rVV10", "program": "our DFT code", "energy_above_hull_meV_per_atom": 262, "magnetic_order": "ferromagnetic", "kind_of_order_is_decided_in_this_method": false}, "notes_on_the_results": {"notes": ["The remaining notes are on the crystal's structure and ground state.", "Its volume ends 8% smaller than in the measured structure from which it began. The calculation leaves out thermal and zero-point expansion.", "The magnetic order is undecided, since the lowest states are too close to rank with confidence."]}, "run_times": {"this_property": ["Our DFT code, r²SCAN+rVV10 single point with density of states (32 atoms, 48 k-points, 504-point k-mesh for the density of states, spin-polarised): 2.6 min on 16 vCPUs (AMD EPYC)."]}}